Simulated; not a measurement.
{"formula": "TiCo3", "space_group": "Pm-3m", "property": "shifts of the vibrations at Γ with pressure", "method": {"name": "harmonic modes at Γ, from force constants by displacements in r²SCAN, in cells with 2% less and more volume, with the shape and atoms relaxed, in the same magnetic order", "program": "The DFT code, with our own scripts for the modes and their slopes", "known_error": "In our only test on a metal, Sb, the slope was nearly twice the measured one, while in 14 insulators without moments, half of 62 measured slopes, all under 10 cm⁻¹ per GPa, were met within 0.4."}, "notes": ["A Grüneisen parameter is −d ln ν/d ln V, and a slope is that times the frequency over the bulk modulus, both at zero pressure and 0 K.", "In our tests on 20 non-magnetic metals in r²SCAN, 1.5 times the k-points along each axis changed the highest line's Grüneisen parameter by 3% or less in 18, and by 10 and 14% in the other two.", "In our tests, two codes' Grüneisen parameters differed by up to 0.15 for lines above 170 cm⁻¹, and mostly by up to 0.4 for those from 90 to 150, and none under 90 was compared.", "The k-points can move a metal's low modes far: in our tests a denser mesh raised one by half in one metal, and made a large imaginary one real in another.", "The remaining notes are on the crystal's structure and ground state.", "r²SCAN puts the magnetic metals Cr, Fe and Co too low in energy beside many of their compounds, so one that has been made can seem unstable, most of all where that element is among its competing phases.", "r²SCAN can give a metal moments that are too large, or that the real one lacks, and can choose the wrong order."], "caution": "Some of these results are doubtful; see the notes after them.", "structure": {"cell": {"a": 3.587}, "sites": [["Ti", "1a", 0, 0, 0], ["Co", "3c", 0, 0.5, 0.5]], "relaxed_in": "r²SCAN", "starting_structure": "a measured one from the Crystallography Open Database"}, "values": {"highest_mode_slope_cm-1_per_GPa": 2.8, "highest_mode_gruneisen_parameter": 1.84, "least_gruneisen_parameter_of_modes_from_50_cm-1": 1.4, "modes": [{"frequency_cm-1": 183, "symmetry": "T1u", "allowed_in": "infrared", "gruneisen_parameter": 2.25, "slope_cm-1_per_GPa": 2.1, "kinetic_energy_and_motion": "Co 74%, Ti 26%"}, {"frequency_cm-1": 220, "symmetry": "T2u", "allowed_in": "neither Raman nor infrared", "gruneisen_parameter": 1.4, "slope_cm-1_per_GPa": 1.5, "kinetic_energy_and_motion": "Co 100%"}, {"frequency_cm-1": 302, "symmetry": "T1u", "allowed_in": "infrared", "gruneisen_parameter": 1.84, "slope_cm-1_per_GPa": 2.8, "kinetic_energy_and_motion": "Ti 52%, Co 48%"}], "bulk_modulus_GPa": 200}, "ground_state": {"method": "r²SCAN", "program": "dft", "energy_above_hull_meV_per_atom": 44, "magnetic_order": "ferrimagnetic"}, "notes_on_the_results": {"notes": ["If it's really a metal, free electrons largely hide the infrared lines.", "Its harmonic spectrum, by frozen waves, has a mode of 55i cm⁻¹ at X, so the crystal may distort at 0 K, and all of this is for the undistorted structure. r²SCAN can invent an imaginary mode in a magnetic metal: in our test it gave a stable ferromagnet (hcp Co) a large one, in two programs.", "The remaining notes are on the crystal's structure and ground state.", "Learned potentials relaxed some other structures of this formula and put them higher, and DFT didn't calculate them, so one may still be lower."]}, "run_times": {"this_property": ["r²SCAN relaxation in a fixed cell, 3 runs (4 atoms, 4,394 k-points, spin-polarised, 1 step): 7 to 10 s each on 16 vCPUs (AMD EPYC), summing to 27 s.", "r²SCAN finite-difference Γ-point phonons with their ground state, 3 runs (4 atoms, 4,394 k-points, spin-polarised): 96 s to 2.0 min each on 16 vCPUs (AMD EPYC), summing to 5.6 min.", "Together these used 96 vCPU-minutes."]}}